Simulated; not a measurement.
{"formula": "La2CoGeO6", "space_group": "P2_1/c", "property": "magnetic ground state among collinear orders", "method": {"name": "r²SCAN+U (U = 2.3 eV on Co)", "program": "dft", "known_error": "On oxides and halides with a U in our tests, it told rightly whether a magnet has a net moment or is an antiferromagnet in 158 of 184, missed measured ordered moments by 0.3 μB on average, and gave an order to 10 of 11 that really have none. Its competing phases and elements may have used one too. Put on one zero, their energies agreed within 0.13 meV per atom in nine of ten, but about one magnetic run in fifty ended in another state."}, "notes": ["The moments are spins alone, and a site's is that within a sphere whose radius is about 0.4 of its atom's shortest bond.", "A label such as O1 counts that element's sites, in the structure's order.", "In our tests on oxides, the gap in r²SCAN with a U missed measured ones by 0.5 eV on average, and was about as often too wide as too narrow."], "caution": "Some of these results are doubtful; see the notes after them.", "values": {"magnetic_order": "antiferromagnetic", "kind_of_order_is_decided_in_this_method": true, "net_moment_μB_per_formula_unit": 0.0, "site_moments_μB": {"Co": [2.6, -2.6], "O1": [0.03, -0.03], "O2": [0.03, -0.03]}, "list_of_orders": [{"order": "the ground state's order (spins opposed in half of the Co–Co pairs at 5.52 Å and 3/4 at 5.54 Å)", "energy_meV_per_magnetic_atom": -8.2}, {"order": "spins opposed in all of the Co–Co pairs at 5.52 Å and half at 5.54 Å", "energy_meV_per_magnetic_atom": -6.6}, {"order": "spins opposed in half of the Co–Co pairs at 5.52 Å and half at 5.54 Å", "energy_meV_per_magnetic_atom": -5.6}, {"order": "spins opposed in all of the Co–Co pairs at 5.52 Å and 1/4 at 5.54 Å", "energy_meV_per_magnetic_atom": -5.6}, {"order": "parallel spins", "energy_meV_per_magnetic_atom": 0}]}, "structure": {"cell": {"a": 5.538, "b": 5.543, "c": 9.548, "beta": 125.14}, "sites": [["La", "4e", 0.2569, 0.0307, 0.7504], ["Co", "2a", 0, 0, 0], ["Ge", "2d", 0.5, 0, 0.5], ["O", "4e", 0.1887, 0.0123, 0.2625], ["O", "4e", 0.2722, 0.7087, 0.0386], ["O", "4e", 0.3344, 0.2307, 0.0404]], "relaxed_in": "r²SCAN+U (U = 2.3 eV on Co)", "starting_structure": "a calculated one from the Alexandria database"}, "ground_state": {"method": "r²SCAN+U", "program": "dft", "energy_above_hull_meV_per_atom": 0}, "notes_on_the_results": {"notes": ["By their coarse meshes of k-points, the list's energies can be several meV off.", "Spins are opposed in half of the Co–Co pairs at 5.52 Å and in 3/4 at 5.54 Å. The spins form alternating (1 1 −1) layers, 3.9 Å apart.", "This is the lowest state found from nine collinear starts. The list's distances and energies, per Co, are from rougher runs with fewer k-points, on the structure relaxed from parallel spins. With the full k-points, and relaxed only where that promised a gain, this state lies 8.2 meV per Co below parallel spins. Relaxing this order promised next to no gain, so its structure is the one to which the parallel start relaxed. The list leaves out further states, from −5.2 up.", "The electrons with a U may settle in several states, and this is the lowest that a search found in this cell."]}}